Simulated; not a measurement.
{"formula": "Ca2CoPoO6", "space_group": "P2_1/c", "property": "relaxed structure and formation energy", "method": {"name": "r²SCAN+U (U = 2.3 eV on Co)", "program": "our DFT code", "known_error": "On oxides and halides with a U in our tests, it missed measured formation enthalpies by 0.03 eV per atom and volumes by 1% on average."}, "notes": ["DFT took every step of the relaxation. No distortion of lower symmetry was looked for, except any that an order of spins or orbitals brings, so the crystal may be unstable against one.", "The values with spin–orbit coupling rest on a further run, with no atom moved and the spins started along c. All the others leave it out. In our tests on six compounds, our DFT code and VASP differed by 0.01 eV per atom on average in the coupling's effect on the formation energy.", "The hull is built from a list of measured and predicted phases of these elements, in the same method. Most of those were relaxed by a learned potential and then loosely by DFT, which in a few left the potential's cell as it was.", "The energies of the metals with a U, and of O₂, F₂ and Cl₂, each have a shift that is fitted to measured formation enthalpies.", "The density takes Po's mass number as 209.", "A label such as O1 counts that element's sites, in the structure's order.", "Our list of phases has no other structure of this formula, so none was compared.", "Nearly all the compounds of Po from which the hull is built are copies of like elements' compounds, so a missing competing phase is likelier than usual.", "Polonium has no stable isotope, so this crystal is radioactive.", "Its gap is called direct or indirect in the zone of the magnetic cell, which is twice as large as the crystal's primitive cell and folds its bands.", "In our tests on oxides, the gap in r²SCAN with a U missed measured ones by 0.5 eV on average, and was about as often too wide as too narrow.", "r²SCAN+U can choose the wrong magnetic order, or give one to a crystal that really has none."], "caution": "Some of these results are doubtful; see the notes after them.", "values": {"formation_energy_eV_per_atom": -2.029, "energy_above_hull_meV_per_atom": 54, "band_gap_eV": 0.92, "gap_is_direct": true, "least_direct_gap_eV": 0.92, "density_g_per_cm3": 5.91, "volume_Å3_per_atom": 12.48, "magnetic_order": "antiferromagnetic", "kind_of_order_is_decided_in_this_method": true, "net_moment_μB_per_formula_unit": 0.0, "formation_energy_with_spin_orbit_eV_per_atom": -1.957, "band_gap_with_spin_orbit_eV": 0.95, "dimensions_of_bonding": 3, "is_polar": false, "nearest_neighbours_Å": {"Po–O": 2.06, "Co–O": 2.09, "Ca–O": 2.33}, "neighbours": {"Ca": "8 O at 2.33 to 2.85 Å [1 more O at 3.31 Å]", "Co": "6 O (4 at 2.09 and 2 at 2.10 Å) [CoO₆ octahedron, angles 87 to 93°]", "Po": "6 O at 2.06 Å [PoO₆ octahedron]", "O1": "1 Po at 2.06 Å, 1 Co at 2.09 Å (Po–O–Co 147°) and 3 Ca (1 at 2.35, 1 at 2.62 and 1 at 2.76 Å)", "O2": "1 Po at 2.06 Å, 1 Co at 2.10 Å and 3 Ca (1 at 2.34, 1 at 2.59 and 1 at 2.85 Å)", "O3": "1 Po at 2.06 Å, 1 Co at 2.09 Å and 2 Ca at 2.33 and 2.40 Å"}, "shortest_distances_of_other_pairs_Å": {"Ca–Co": 3.2, "Ca–Po": 3.22, "Ca–Ca": 3.85, "Co–Po": 3.95}, "lowest_mixture_of_other_formulas": [{"formula": "Ca3PoO6", "space_group": "R-3", "share_of_atoms": 0.667, "formation_energy_eV_per_atom": -2.487, "structure_is_by_analogy": true}, {"formula": "Co3O4", "space_group": "Fd-3m", "share_of_atoms": 0.233, "formation_energy_eV_per_atom": -1.309, "structure_is_from": "the Materials Project"}, {"formula": "PoO2", "space_group": "Pbca", "share_of_atoms": 0.1, "formation_energy_eV_per_atom": -1.189, "structure_is_by_analogy": true}], "energy_above_that_mixture_meV_per_atom": 54}, "structure": {"cell": {"a": 5.52, "b": 5.726, "c": 9.573, "beta": 124.44}, "sites": [["Ca", "4e", 0.231, 0.0574, 0.7482], ["Co", "2a", 0, 0, 0], ["Po", "2d", 0.5, 0, 0.5], ["O", "4e", 0.1457, 0.1966, 0.4472], ["O", "4e", 0.2475, 0.7045, 0.4415], ["O", "4e", 0.3591, 0.0415, 0.2514]], "relaxed_in": "r²SCAN+U (U = 2.3 eV on Co)", "before_relaxation": {"source": "a guess, made by putting other elements into another crystal's structure, with its cell estimated from like compounds, by learned potentials and a fit to DFT's volumes", "space_group": "P2_1/c", "cell": {"a": 5.536, "b": 5.698, "c": 9.574, "beta": 124.81}, "sites": [["Ca", "4e", 0.2355, 0.0529, 0.7488], ["Co", "2a", 0, 0, 0], ["Po", "2d", 0.5, 0, 0.5], ["O", "4e", 0.1682, 0.1925, 0.455], ["O", "4e", 0.2613, 0.7169, 0.4493], ["O", "4e", 0.3513, 0.0306, 0.2587]]}}, "notes_on_the_results": {"notes": ["Through its 8 O, Ca shares faces with 1 Co and 1 Po, edges with 4 Ca, 2 Co and 2 Po, and corners with 6 Ca, 1 Co and 1 Po. Through its 6 O, Co shares faces with 2 Ca, edges with 4 Ca, and corners with 2 Ca and 6 Po. Through its 6 O, Po shares faces with 2 Ca, edges with 4 Ca, and corners with 2 Ca and 6 Co.", "The formation energy is relative to fcc Ca, Co's fitted energy, simple cubic Po and O₂'s fitted energy.", "The PoO₂ in the mixture lies 73 meV per atom below a measured form, which is in space group Fm-3m (COD 1534201).", "The relaxed crystal is itself among the listed phases, one built by analogy with a form of Ca₂CoTeO₆.", "Occupations of the d shells' natural orbitals, out of 1 for each spin, with U = 2.3 eV on Co: Co, majority 1.00 × 3, 0.97 × 2 and minority 0.98, 0.97, 0.12 × 2, 0.05.", "The electrons with a U may settle in several states, and this is the lowest that a search found in this cell.", "Spin–orbit coupling changes the gap by at most a third, and on average narrows the direct gaps by under a third of the least one, so the bands are taken not to be inverted by it. Its band edges weren't searched for again with spin–orbit coupling, so its gap with that may be too wide."]}, "run_times": {"relaxation_and_ground_state": ["Our DFT code, r²SCAN+U single point, 8 runs (20 atoms): from 28 s (72 k-points, light settings) to 2.7 min (36 k-points, spin-polarised) on 4 vCPUs (Intel Xeon), summing to 12 min.", "Our DFT code, r²SCAN+U single point, 17 runs: from 25 s (40 atoms, 18 k-points, spin-polarised, light settings) to 4.2 min (40 atoms, 96 k-points, spin-polarised) on 16 vCPUs (Intel Xeon), summing to 23 min.", "Our DFT code, r²SCAN+U search for the lowest filling of the orbitals, 2 runs (20 atoms, 12 k-points, spin-polarised, light settings): 3.9 to 4.7 min each on 4 vCPUs (Intel Xeon).", "Our DFT code, r²SCAN+U search for the lowest filling of the orbitals (40 atoms, 8 k-points, spin-polarised, light settings): 23 s on 16 vCPUs (Intel Xeon).", "Our DFT code, r²SCAN+U relaxation, 6 runs (20 atoms): from 44 s (160 k-points, 3 steps) to 8.6 min (72 k-points, spin-polarised, 13 steps) on 16 vCPUs (Intel Xeon), summing to 20 min.", "Our DFT code, r²SCAN+U single point with band energies, 3 runs (40 atoms, spin-polarised): from 87 s (30 k-points, bands at 12 k-points) to 8.9 min (96 k-points, bands at 169 k-points) on 16 vCPUs (Intel Xeon), summing to 13 min.", "Our DFT code, r²SCAN+U+SOC single point with band energies (40 atoms, 30 k-points, bands at 12 k-points): 16 min on 16 vCPUs (Intel Xeon).", "Together these used 21 vCPU-hours."]}}